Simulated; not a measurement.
{"molecule": "TaCl4(NHtBu)", "what": "How (tert-butylamido)tetrachlorotantalum ionises, takes up an electron and breaks into ions, in the gas", "formula": "C4H10Cl4NTa", "ligands": {"NHtBu": "tert-butylamido"}, "about": "Each species is calculated as one molecule in vacuum, in its lowest form found. Molecules are chosen to fill series, and some have never been made.", "series": ["The ions of TaCl4X, in the gas", "Ions by the loss of Cl from TaCl4X, in the gas", "Ions by the loss of X from TaCl4X, in the gas"], "method": {"program": "PySCF 2.15.1, with density fitting. Our own code converges most of its orbitals, by direct minimisation, moves the atoms, and does some of its sums in a faster order.", "structures": "Relaxed in ωB97X-D3(BJ) and def2-TZVP (def2-SVP on C and H past 12 atoms), with core potentials beyond Kr, and with diffuse s and p functions for an anion. Differences of its forces gave the harmonic vibrations. Hirshfeld's charges and spins rest on spherical, spin-restricted Hartree–Fock atoms in their ground configurations, with fractional fillings.", "search": "A neutral's shapes, conformers and spins were searched with the learned potential OrbMol-v2, and then with DFT. Each ion was relaxed in its likely spins, first in def2-SVP, from the neutral's structure, from forms that the potential proposed and, with up to 8 atoms, from stretched and bent ones. It's the lowest form that any start reached, even if its bonds changed. Other isomers weren't searched for, and may lie lower.", "energies": "Differences of single points on those structures, with all electrons and scalar relativity (X2C), in x2c-TZVPPall with diffuse s, p and d functions (on H, x2c-TZVPall with a diffuse s). Each electronic state is the lowest found in ωB97X-D3(BJ), and the other methods start from it. Open shells are unrestricted, and so is a singlet where that was found to lower it. The main method is ωB97M-V, whose VV10 term is added after convergence, and B2GP-PLYP is a double hybrid. Each species has the spin that is lowest in ωB97M-V, unless all three other functionals put another lower. PBE0, and r²SCAN more so, tend to spread a hole or an extra electron too widely, which makes such ions too stable. An anion counts only if it holds its electron, in ωB97M-V and at its own structure, since the energy of one that doesn't depends on the basis.", "shared_terms": "Every method's value includes the same spin–orbit shift, from two-component X2C with Boettger's screening, in a split-valence basis, with 30% exact and 70% non-collinear Slater exchange, whose spin part is scaled where a transition metal's spin would otherwise change. In tests that scaling itself lowered a state by up to 0.14 eV (2% of an ionisation energy), and which states had it isn't recorded. The shift can also miss much of a degenerate level's lowering, which matters most in small radicals of heavy metals. Adiabatic values and thresholds are for 0 K, with the same unscaled zero-point energies. Vertical ones have none. An affinity is positive where the anion lies below the neutral.", "neutrals_whose_search_was_refined_in_PBE0-D3(BJ)_in_dft": ["TaCl4(NHtBu)", "TaCl4", "NHtBu"]}, "checks_against_measurements": ["On 24 measured vertical ionisation energies of transition metals' compounds (d⁰ and d¹⁰ halides and oxides, metallocenes and two carbonyls), ωB97M-V is off by a mean of 0.22 eV (2.3%), which passes the limit of 5% that was set beforehand, as do its trends. It had no case like this one, so this counts as unchecked.", "On 23 measured adiabatic ionisation energies of transition metals' compounds (small oxides, carbonyls, Cp compounds and three monofluorides), ωB97M-V is off by a mean of 0.22 eV (2.9%), which passes the limit of 5% that was set beforehand, as do its trends. It had no case like this one, so this counts as unchecked.", "On 36 measured adiabatic electron affinities of transition metals' compounds (mostly oxides and carbonyls, with only two halides), ωB97M-V is off by a mean of 0.20 eV (9.8%), which passes the limit of 12% that was set beforehand, as do its trends. It had no case like this one, so this counts as unchecked.", "On 14 measured vertical detachment energies (two thirds of them of metal halides' closed-shell anions), ωB97M-V is off by a mean of 0.13 eV (2.7%), but that is too few to judge. It gave no value for 1 more. Its mean signed error is -2.0%, and its largest is 0.22 eV. Its differences between related molecules are 17% off, and 5 of the 5 that are clearly not zero have the right sign. The other methods' mean errors are PBE0-D3(BJ) 11.1% on 14, r²SCAN-D4 15.0% on 14, B2GP-PLYP-D3(BJ) 5.4% on 14, CCSD(T) 1.2% on 14.", "On 16 measured thresholds of dissociative ionisation (of halomethanes, three hydrides and three carbonyls), ωB97M-V is off by a mean of 0.25 eV (2.1%), which passes the limit of 3% that was set beforehand, as do its trends. It had no case like this one, so this counts as unchecked.", "Vertical affinities and the other thresholds have no check of their own."], "check_of_the_search": "120 of these molecules, of up to 25 atoms, were drawn at random and calculated again from other starts, with twice the search. Of 63 main-group ones, 59 kept their ionisation energies and adiabatic affinity within 0.05 eV (about 0.5% of an ionisation energy), and in 1 a value changed by over 0.2 eV or only one search found the ion. Of 57 with a transition metal, 54 kept their ionisation energies and adiabatic affinity within 0.05 eV (about 0.5% of an ionisation energy), and in none a value changed by over 0.2 eV or only one search found the ion.", "check_in_a_second_code": "Psi4 1.11 repeated ωB97M-V's single points for 56 small molecules drawn at random, from its own first guess and with no search for the electronic state. Of 99 adiabatic ionisation energies and affinities, 88 agree within 0.02 eV (about 0.2% of an ionisation energy, or 1% of an affinity), and 9 differ by over 0.1 eV. In 8 of those Psi4's total energies are the higher, as they would be if it stopped in a higher state. The median difference is 0.3 meV. ", "doubts": ["Some of these results are doubtful; see the notes after them."], "ionisation": {"vertical_ionisation_energy": {"eV": {"ωB97M-V": 9.91, "PBE0-D3(BJ)": 9.6, "r²SCAN-D4": 9.38, "B2GP-PLYP-D3(BJ)": 9.89}, "agreement": "They agree on its sign, and span 0.53 eV (5% of ωB97M-V's).", "of_which_eV": {"spin–orbit": 0.0}}, "adiabatic_ionisation_energy": {"eV": {"ωB97M-V": 8.68, "PBE0-D3(BJ)": 8.49, "r²SCAN-D4": 8.38, "B2GP-PLYP-D3(BJ)": 8.67}, "agreement": "They agree on its sign, and span 0.30 eV (3% of ωB97M-V's).", "of_which_eV": {"zero-point": -0.02, "spin–orbit": 0.01}}, "the_ion's_relaxation_from_the_neutral's_structure_in_ωB97M-V_eV": -1.22, "the_orbital_that_is_emptied_in_ωB97M-V": {"percent_on": {"N 2p": 55, "Cl 3p": 22, "C 2p": 12, "Ta 5d": 6}, "rms_radius_Å": 2.0, "without_that_electron_it_is_a": "doublet"}}, "attachment": {"vertical_electron_affinity": {"eV": {"ωB97M-V": 1.92, "PBE0-D3(BJ)": 1.75, "r²SCAN-D4": 1.61, "B2GP-PLYP-D3(BJ)": 1.64}, "agreement": "They agree on its sign, and span 0.31 eV (16% of ωB97M-V's).", "of_which_eV": {"spin–orbit": 0.11}}, "adiabatic_electron_affinity": {"eV": {"ωB97M-V": 2.3, "PBE0-D3(BJ)": 2.09, "r²SCAN-D4": 1.97, "B2GP-PLYP-D3(BJ)": 2.05}, "agreement": "They agree on its sign, and span 0.33 eV (14% of ωB97M-V's).", "of_which_eV": {"zero-point": 0.02, "spin–orbit": 0.04}}, "anion's_vertical_detachment_energy": {"eV": {"ωB97M-V": 2.63, "PBE0-D3(BJ)": 2.44, "r²SCAN-D4": 2.29, "B2GP-PLYP-D3(BJ)": 2.34}, "agreement": "They agree on its sign, and span 0.34 eV (13% of ωB97M-V's).", "of_which_eV": {"spin–orbit": 0.05}}, "the_ion's_relaxation_from_the_neutral's_structure_in_ωB97M-V_eV": -0.44, "the_extra_electron's_orbital_in_the_relaxed_anion_in_ωB97M-V": {"percent_on": {"Ta 5d": 73, "Cl 3p": 16, "beyond the free atoms' filled and partly filled shells": 7}, "rms_radius_Å": 1.7, "without_that_electron_it_is_a": "singlet"}}, "breaking": {"a_threshold_is": "The least energy that an electron has to bring, for two parts at rest in their lowest forms. An ion can appear later than that, since no barrier or rate of breaking is calculated, and attachment happens only at the molecule's resonances, which aren't calculated either. A negative threshold means that the step gives out energy. To break a bond into neutrals or an ion pair, an electron usually has to excite the molecule first, which can take several eV more than the energy given. Only the breaks that are listed were calculated, and another, such as one within a ligand or the loss of H2 or HX, may need less.", "breaks": [{"parts": [{"species": "TaCl3(NHtBu)", "name": "(tert-butylamido)trichlorotantalum", "spins": {"TaCl3(NHtBu)": "doublet"}, "notes": ["Its ions weren't calculated here."]}, {"species": "Cl", "name": "chlorine atom", "spins": {"Cl": "doublet", "Cl⁺": "triplet", "Cl⁻": "singlet"}, "in_ωB97M-V_eV": {"adiabatic ionisation energy": 12.99, "adiabatic electron affinity": 3.59}}], "thresholds": [{"bond dissociation energy at 0 K": "TaCl4(NHtBu) → TaCl3(NHtBu) + Cl", "eV": {"ωB97M-V": 3.65, "PBE0-D3(BJ)": 3.73, "r²SCAN-D4": 3.87, "B2GP-PLYP-D3(BJ)": 3.83}, "agreement": "They agree on its sign, and span 0.22 eV (6% of ωB97M-V's).", "of_which_eV": {"zero-point": -0.05, "spin–orbit": -0.07}}, {"dissociative ionisation": "e⁻ + TaCl4(NHtBu) → TaCl3(NHtBu) + Cl⁺ + 2 e⁻", "eV": {"ωB97M-V": 16.63, "PBE0-D3(BJ)": 16.7, "r²SCAN-D4": 16.9, "B2GP-PLYP-D3(BJ)": 16.72}, "agreement": "They agree on its sign, and span 0.27 eV (2% of ωB97M-V's).", "of_which_eV": {"zero-point": -0.05, "spin–orbit": -0.04}, "dissociation_energy_of_TaCl4(NHtBu)⁺_into_these_in_ωB97M-V_eV": 7.95}, {"dissociative attachment": "e⁻ + TaCl4(NHtBu) → TaCl3(NHtBu) + Cl⁻", "eV": {"ωB97M-V": 0.06, "PBE0-D3(BJ)": 0.21, "r²SCAN-D4": 0.3, "B2GP-PLYP-D3(BJ)": 0.33}, "agreement": "They agree on its sign, and span 0.27 eV (450% of ωB97M-V's).", "of_which_eV": {"zero-point": -0.05, "spin–orbit": -0.03}, "dissociation_energy_of_TaCl4(NHtBu)⁻_into_these_in_ωB97M-V_eV": 2.36}]}, {"parts": [{"species": "TaCl4", "name": "tantalum tetrachloride", "spins": {"TaCl4": "doublet", "TaCl4⁺": "singlet", "TaCl4⁻": "triplet"}, "in_ωB97M-V_eV": {"adiabatic ionisation energy": 7.26, "adiabatic electron affinity": 1.92}}, {"species": "NHtBu", "name": "tert-butylaminyl radical", "spins": {"NHtBu": "doublet", "NHtBu⁺": "singlet", "NHtBu⁻": "singlet"}, "in_ωB97M-V_eV": {"adiabatic ionisation energy, to NHtBu⁺ (rearranged)": 4.91, "adiabatic electron affinity": 0.74}, "notes": ["NHtBu⁺ has 1 stretched or broken C–C bond (2.46 Å) and 1 new C–N contact at a bonding distance (1.47 Å).", "In the search's def2-SVP, the lowest form with the neutral's bonds is a triplet 4.4 eV higher, which may not be a minimum."]}], "thresholds": [{"bond dissociation energy at 0 K": "TaCl4(NHtBu) → TaCl4 + NHtBu", "eV": {"ωB97M-V": 3.38, "PBE0-D3(BJ)": 3.4, "r²SCAN-D4": 3.37, "B2GP-PLYP-D3(BJ)": 3.66}, "agreement": "They agree on its sign, and span 0.29 eV (9% of ωB97M-V's).", "of_which_eV": {"zero-point": -0.12, "spin–orbit": 0.0}}, {"dissociative ionisation": "e⁻ + TaCl4(NHtBu) → TaCl4⁺ + NHtBu + 2 e⁻", "eV": {"ωB97M-V": 10.64, "PBE0-D3(BJ)": 10.53, "r²SCAN-D4": 10.39, "B2GP-PLYP-D3(BJ)": 10.69}, "agreement": "They agree on its sign, and span 0.30 eV (3% of ωB97M-V's).", "of_which_eV": {"zero-point": -0.1, "spin–orbit": 0.02}, "dissociation_energy_of_TaCl4(NHtBu)⁺_into_these_in_ωB97M-V_eV": 1.96}, {"dissociative ionisation": "e⁻ + TaCl4(NHtBu) → TaCl4 + NHtBu⁺ (rearranged) + 2 e⁻", "eV": {"ωB97M-V": 8.3, "PBE0-D3(BJ)": 8.34, "r²SCAN-D4": 8.4, "B2GP-PLYP-D3(BJ)": 8.58}, "agreement": "They agree on its sign, and span 0.28 eV (3% of ωB97M-V's).", "of_which_eV": {"zero-point": -0.01, "spin–orbit": 0.0}, "dissociation_energy_of_TaCl4(NHtBu)⁺_into_these_in_ωB97M-V_eV": -0.39}, {"dissociative attachment": "e⁻ + TaCl4(NHtBu) → TaCl4⁻ + NHtBu", "eV": {"ωB97M-V": 1.46, "PBE0-D3(BJ)": 1.61, "r²SCAN-D4": 1.67, "B2GP-PLYP-D3(BJ)": 1.92}, "agreement": "They agree on its sign, and span 0.46 eV (32% of ωB97M-V's).", "of_which_eV": {"zero-point": -0.16, "spin–orbit": -0.02}, "dissociation_energy_of_TaCl4(NHtBu)⁻_into_these_in_ωB97M-V_eV": 3.76}, {"dissociative attachment": "e⁻ + TaCl4(NHtBu) → TaCl4 + NHtBu⁻", "eV": {"ωB97M-V": 2.65, "PBE0-D3(BJ)": 2.79, "r²SCAN-D4": 2.73, "B2GP-PLYP-D3(BJ)": 2.94}, "agreement": "They agree on its sign, and span 0.29 eV (11% of ωB97M-V's).", "of_which_eV": {"zero-point": -0.18, "spin–orbit": 0.0}, "dissociation_energy_of_TaCl4(NHtBu)⁻_into_these_in_ωB97M-V_eV": 4.95}, {"ion pair": "e⁻ + TaCl4(NHtBu) → TaCl4⁻ + NHtBu⁺ (rearranged) + e⁻", "eV": {"ωB97M-V": 6.37, "PBE0-D3(BJ)": 6.55, "r²SCAN-D4": 6.7, "B2GP-PLYP-D3(BJ)": 6.84}, "agreement": "They agree on its sign, and span 0.47 eV (7% of ωB97M-V's).", "of_which_eV": {"zero-point": -0.04, "spin–orbit": -0.02}}]}], "notes": ["Some or all of the channels that give an ion of TaCl3(NHtBu) are missing here, and they may need much less than those given.", "In ωB97M-V the form found of TaCl4(NHtBu)⁺ lies 0.39 eV above TaCl4 and NHtBu⁺ (rearranged), so it's at best metastable, and a loose complex of those would be lower."]}, "structures": [{"species": "TaCl4(NHtBu)", "spin": "singlet", "in_ωB97X-D3(BJ)": {"parts": [{"part": "Ta", "count": 1, "Hirshfeld_charge_e": 0.64}, {"part": "Cl", "count": 2, "distances_Å": {"Ta–Cl": 2.309}, "Hirshfeld_charge_e": -0.17}, {"part": "Cl", "count": 1, "distances_Å": {"Ta–Cl": 2.331}, "Hirshfeld_charge_e": -0.17}, {"part": "Cl", "count": 1, "distances_Å": {"Ta–Cl": 2.337}, "Hirshfeld_charge_e": -0.2}, {"part": "NHtBu", "count": 1, "distances_Å": {"Ta–N": 1.907}, "Hirshfeld_charge_e": 0.05}], "angles_degrees": {"Cl–Ta–Cl": [87, 88, 89, 135, 170], "Cl–Ta–N": [93, 96, 112, 113]}, "zero_point_energy_eV": 3.925, "atoms_Å": "Ta 0.000 0.000 0.000; Cl -1.799 1.171 0.851; Cl 1.344 1.061 1.581; Cl 1.636 0.440 -1.562; Cl -1.416 -0.689 -1.726; C 2.528 -2.262 0.869; C 1.143 -2.599 1.425; C 1.077 -2.349 2.935; C 0.794 -4.056 1.101; N 0.122 -1.747 0.755; H 2.556 -2.412 -0.221; H 2.810 -1.223 1.087; H 3.280 -2.920 1.329; H 1.294 -1.296 3.164; H 0.076 -2.591 3.326; H 1.814 -2.979 3.456; H 1.520 -4.734 1.575; H -0.207 -4.317 1.482; H 0.814 -4.231 0.015; H -0.764 -2.241 0.658"}}, {"species": "TaCl4(NHtBu)⁺", "spin": "doublet", "⟨S²⟩_in_ωB97M-V": 0.76, "starts_relaxed": {"by the learned potential": 27, "by DFT": 3}, "in_ωB97X-D3(BJ)": {"parts": [{"part": "Ta", "count": 1, "Hirshfeld_charge_e": 0.67, "Hirshfeld_spin": -0.01}, {"part": "Cl", "count": 1, "distances_Å": {"Ta–Cl": 2.216}, "Hirshfeld_charge_e": 0.01, "Hirshfeld_spin": 0.0}, {"part": "Cl", "count": 2, "distances_Å": {"Ta–Cl": 2.292}, "Hirshfeld_charge_e": -0.07, "Hirshfeld_spin": 0.07}, {"part": "Cl", "count": 1, "distances_Å": {"Ta–Cl": 2.227}, "Hirshfeld_charge_e": 0.0, "Hirshfeld_spin": 0.0}, {"part": "NHtBu", "count": 1, "distances_Å": {"Ta–N": 2.147}, "Hirshfeld_charge_e": 0.45, "Hirshfeld_spin": 0.88}], "angles_degrees": {"Cl–Ta–Cl": [97, 110, 156], "Cl–Ta–N": [78, 119, 131]}, "zero_point_energy_eV": 3.908, "atoms_Å": "Ta 0.000 0.000 0.000; Cl -1.805 1.251 -0.294; Cl 0.617 0.880 2.024; Cl 1.698 0.826 -1.180; Cl -0.568 -1.658 -1.476; C 2.223 -2.213 0.849; C 0.960 -2.648 1.593; C 1.161 -2.616 3.123; C 0.492 -4.051 1.147; N -0.117 -1.718 1.283; H 2.077 -2.235 -0.243; H 2.555 -1.212 1.167; H 3.046 -2.906 1.073; H 1.479 -1.620 3.461; H 0.239 -2.899 3.655; H 1.942 -3.345 3.384; H 1.275 -4.776 1.412; H -0.435 -4.346 1.661; H 0.329 -4.088 0.061; H -0.994 -1.959 1.751"}}, {"species": "TaCl4(NHtBu)⁻", "spin": "doublet", "⟨S²⟩_in_ωB97M-V": 0.75, "starts_relaxed": {"by the learned potential": 27, "by DFT": 2}, "in_ωB97X-D3(BJ)": {"parts": [{"part": "Ta", "count": 1, "Hirshfeld_charge_e": 0.46, "Hirshfeld_spin": 0.79}, {"part": "Cl", "count": 2, "distances_Å": {"Ta–Cl": 2.362}, "Hirshfeld_charge_e": -0.27, "Hirshfeld_spin": 0.01}, {"part": "Cl", "count": 1, "distances_Å": {"Ta–Cl": 2.427}, "Hirshfeld_charge_e": -0.3, "Hirshfeld_spin": 0.07}, {"part": "Cl", "count": 1, "distances_Å": {"Ta–Cl": 2.438}, "Hirshfeld_charge_e": -0.35, "Hirshfeld_spin": 0.06}, {"part": "NHtBu", "count": 1, "distances_Å": {"Ta–N": 1.962}, "Hirshfeld_charge_e": -0.26, "Hirshfeld_spin": 0.07}], "angles_degrees": {"Cl–Ta–Cl": [89, 90, 136, 176], "Cl–Ta–N": [85, 99, 112]}, "zero_point_energy_eV": 3.904, "atoms_Å": "Ta 0.000 0.000 0.000; Cl -1.650 0.956 1.393; Cl 1.701 0.943 1.451; Cl 1.270 0.699 -1.864; Cl -1.747 -0.803 -1.499; C 2.640 -2.461 0.868; C 1.175 -2.692 1.265; C 0.951 -2.307 2.735; C 0.826 -4.176 1.073; N 0.286 -1.900 0.396; H 2.794 -2.742 -0.187; H 2.905 -1.401 0.982; H 3.318 -3.064 1.497; H 1.182 -1.244 2.891; H -0.102 -2.474 3.014; H 1.594 -2.908 3.401; H 1.465 -4.815 1.705; H -0.226 -4.366 1.345; H 0.972 -4.476 0.022; H -0.341 -2.500 -0.131"}}], "notes_on_the_results": {"doubts": ["The singlet of TaCl4⁻ lies too close to its triplet to be sure of its spin."]}, "run_times": ["ωB97X-D3(BJ) relaxations of a neutral species, with its vibrations, and its single points in four functionals and with spin–orbit coupling, and its ions at that structure, its Hartree–Fock orbitals and its dipole in small fields, in PySCF (20 atoms): 2,330 s on 16 vCPUs (AMD EPYC).", "search over the ions' shapes, conformers and spins, with the learned potential OrbMol-v2, 3 runs (5 to 20 atoms): 27 to 160 s each on 4 vCPUs (AMD EPYC, Intel Xeon).", "ωB97X-D3(BJ) relaxations of a cation, with its vibrations, and its single points in four functionals and with spin–orbit coupling, in PySCF (20 atoms): 2,792 s on 16 vCPUs (AMD EPYC).", "ωB97X-D3(BJ) relaxations of an anion, with its vibrations, and its single points in four functionals and with spin–orbit coupling, in PySCF (20 atoms): 2,084 s on 16 vCPUs (AMD EPYC).", "search over shapes, conformers and spins, with the learned potential OrbMol-v2 (19 atoms): 31 s on 4 vCPUs (Intel Xeon).", "ωB97X-D3(BJ) relaxations of a neutral species, with its vibrations, and its single points in four functionals and with spin–orbit coupling, in PySCF (19 atoms): 1,340 s on 16 vCPUs (AMD EPYC).", "ωB97X-D3(BJ) relaxations of a neutral species, with its vibrations, and its single points in four functionals and with spin–orbit coupling, and its ions at that structure, its Hartree–Fock orbitals and its dipole in small fields, in PySCF, 2 runs (1 to 15 atoms): 20 to 925 s each on 4 vCPUs (AMD EPYC).", "ωB97X-D3(BJ) relaxations of a cation, with its vibrations, and its single points in four functionals and with spin–orbit coupling, in PySCF, 2 runs (1 to 15 atoms): 14 to 662 s each on 4 vCPUs (AMD EPYC).", "ωB97X-D3(BJ) relaxations of an anion, with its vibrations, and its single points in four functionals and with spin–orbit coupling, in PySCF, 2 runs (1 to 15 atoms): 13 to 408 s each on 4 vCPUs (AMD EPYC).", "ωB97X-D3(BJ) relaxations of a neutral species, with its vibrations, and its single points in four functionals and with spin–orbit coupling, and its ions at that structure, its Hartree–Fock orbitals and its dipole in small fields, in PySCF (5 atoms): 790 s on 8 vCPUs (AMD EPYC).", "ωB97X-D3(BJ) relaxations of a cation, with its vibrations, and its single points in four functionals and with spin–orbit coupling, in PySCF (5 atoms): 286 s on 8 vCPUs (AMD EPYC).", "ωB97X-D3(BJ) relaxations of an anion, with its vibrations, and its single points in four functionals and with spin–orbit coupling, in PySCF (5 atoms): 1,325 s on 8 vCPUs (AMD EPYC)."]}